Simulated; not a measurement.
{"formula": "Yb2Ti2O7", "space_group": "Fd-3m", "property": "the elastic constants, and the bulk, shear and Young's moduli", "method": {"name": "small strains, starting from the crystal as relaxed in PBE", "program": "our DFT code", "run_in": "PBE", "as_run": ["Our DFT code strained the relaxed crystal, in PBE."], "in_general": "The cell is strained slightly along each independent direction, its atoms are relaxed, and the elastic constants are read from the stresses, in the ground state's own method and magnetic order. The moduli are Hill's means for a dense polycrystal at 0 K. They say how a perfect crystal gives at first, and nothing of when it yields or breaks. Our DFT code, VASP or ABINIT gives the forces and stresses, and our own scripts fit the constants to them. Outside our DFT code they also relax the atoms, and they correct VASP's stress for its cutoff.", "caveats": ["The ground state's runs didn't search the filling of the open d or f shell, so a state of lower energy, perhaps with a gap, may have been missed."]}, "notes": ["Our DFT code strained the relaxed crystal, in PBE."], "values": {"bulk_modulus_in_GPa": 173, "shear_modulus_in_GPa": 92, "Young's_modulus_in_GPa": 235}, "structure": {"origin_choice": 2, "cell": {"a": 10.118}, "sites": [["Yb", "16c", 0, 0, 0], ["Ti", "16d", 0.5, 0.5, 0.5], ["O", "8a", 0.125, 0.125, 0.125], ["O", "48f", 0.42, 0.125, 0.125]], "relaxed_in": "PBE", "starting_structure": "a measured one from the Crystallography Open Database"}, "notes_on_the_results": {"notes": ["Elastic constants in GPa (atoms relaxed under strains of about 2%): C₁₁ = 310, C₁₂ = 104, C₄₄ = 86.1.", "A polycrystal, by Hill's mean: bulk modulus 173 GPa, shear modulus 92.5 GPa, Young's modulus 235 GPa, Poisson's ratio 0.27."]}, "run_times": {"this_calculation": ["Our DFT code, PBE relaxation in a fixed cell for the elastic constants, 3 runs (22 atoms, 10×10×10 k-mesh, spin-polarised): from 93 s (2 steps) to 10 min (5 steps) on 16 vCPUs, summing to 19 min."]}}